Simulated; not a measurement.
{"formula": "CuAlTeSe", "space_group": "Cc", "property": "electric field gradients and quadrupole couplings", "method": {"name": "r²SCAN", "program": "dft", "known_error": "In our tests on 74 crystals, 83 quadrupole couplings of various elements lay typically 10% from the measured ones, and within 25% four times in five, though small ones can be far off."}, "notes": ["The gradients are for atoms at rest. Vzz is the tensor's principal value of largest size. A coupling is the size of eQVzz/h, for the isotope's tabulated quadrupole moment Q (Stone, IAEA, INDC(NDS)-0833, 2021).", "Spin–orbit coupling is left out, which can move the gradients at and beside Te. In our tests it moved some heavy elements' by next to nothing, and Bi's in Bi₂Se₃ by over half.", "The remaining notes are on the crystal's structure and ground state.", "r²SCAN puts Cu's and Ag's filled d levels too high, so such a compound's gap is typically 0.6 to 1.1 eV too narrow, and can close."], "caution": "Some of these results are doubtful; see the notes after them.", "structure": {"cell": {"a": 8.228, "b": 8.224, "c": 7.036, "beta": 125}, "sites": [["Cu", "4a", 0, 0.1374, 0], ["Al", "4a", 0.0245, 0.3869, 0.499], ["Te", "4a", 0.1355, 0.1218, 0.7498], ["Se", "4a", 0.1385, 0.3758, 0.2491]], "relaxed_in": "r²SCAN", "starting_structure": "a calculated one from the Open Quantum Materials Database"}, "values": {"sites": {"Cu": {"Vzz_1e21_V_per_m2": 0.84, "asymmetry": 0.54, "Vzz_axis": "at 74° to its shortest bond (to Se)", "isotope": "63Cu", "quadrupole_coupling_size_MHz": 4.49, "highest_NQR_line_MHz": 2.35}, "Al": {"Vzz_1e21_V_per_m2": -0.195, "asymmetry": 0.33, "isotope": "27Al", "quadrupole_coupling_size_MHz": 0.692, "highest_NQR_line_MHz": 0.204}, "Te": {"Vzz_1e21_V_per_m2": -19.6, "asymmetry": 0.68}, "Se": {"Vzz_1e21_V_per_m2": -10.1, "asymmetry": 0.98}}}, "ground_state": {"method": "r²SCAN", "program": "dft", "energy_above_hull_meV_per_atom": 16, "magnetic_order": "none"}, "notes_on_the_results": {"notes": ["By Löwdin's projections, Cu's d orbitals hold 9.86 electrons, and dxy + dx²−y² − (dxz + dyz)/2 − dz² is 0.00, with z along the axis of Vzz. These counts move charge from anions to cations, so they compare only between sites with like neighbours, and to about 0.03 electron. A positive imbalance makes Vzz more positive, but uneven p orbitals, which aren't counted, often outweigh it.", "Where the asymmetry is near 1, Vzz's sign and axis say little."]}, "run_times": {"this_property": ["r²SCAN single point with electric field gradients (8 atoms, 200 k-points): 14 s on 4 vCPUs (AMD EPYC).", "r²SCAN single point (8 atoms, 200 k-points): 21 s on 4 vCPUs (AMD EPYC).", "Together these used 2.3 vCPU-minutes."]}}